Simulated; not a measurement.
{"formula": "LaZrPd2", "space_group": "P4/mmm", "property": "plasma frequency and Fermi velocity", "method": {"name": "r²SCAN", "program": "The DFT code and BoltzTraP2 26.3.1", "known_error": "In our tests on 28 metals, its plasma frequencies missed the measured ones by 13% in the median and were mostly too high, most of all in the magnets Fe and FeSn, at 1.7 and 2.6 times the measured."}, "notes": ["BoltzTraP2 interpolated the bands from 228 irreducible k-points. The sums over the Fermi surface are at 300 K, without spin–orbit coupling. The plasma frequency is Drude's, unscreened. All electrons are taken to have one mean free path λ, which isn't calculated. Correlations that make electrons heavier are left out."], "structure": {"cell": {"a": 3.395, "c": 7.471}, "sites": [["La", "1a", 0, 0, 0], ["Zr", "1b", 0, 0, 0.5], ["Pd", "2h", 0.5, 0.5, 0.3026]], "relaxed_in": "r²SCAN", "starting_structure": "a calculated one from the Alexandria database"}, "values": {"plasma_frequency_eV": 4.88, "rms_fermi_velocity_1e5_m_per_s": 4.74, "resistivity_times_mean_free_path_1e-16_ohm_m2": 10.9, "lowest_plasma_frequency_eV": 3.83, "highest_plasma_frequency_eV": 5.32, "resistivity_times_mean_free_path_along_best_axis_1e-16_ohm_m2": 9.42, "resistivity_times_mean_free_path_along_worst_axis_1e-16_ohm_m2": 15.9}, "ground_state": {"method": "r²SCAN", "program": "dft", "energy_above_hull_meV_per_atom": 84, "magnetic_order": "none"}, "notes_on_the_results": {"notes": ["The plasma frequency is 5.32 eV in the ab plane and 3.83 along c, with a root mean square of 4.88. On their own k-mesh, these sums have 0.87 states per eV and atom at the Fermi level.", "The resistivity times λ is 9.42 × 10⁻¹⁶ Ω m² in the ab plane and 15.9 along c, with a harmonic mean of 10.9."]}, "run_times": {"this_property": ["r²SCAN single point with band energies, 3 runs (4 atoms, 512 k-points): from 13 s (bands at 93 k-points) to 15 s (bands at 228 k-points) on 4 vCPUs (AMD EPYC), summing to 42 s.", "BoltzTraP2, band interpolation and Boltzmann transport, 2 runs (4 atoms, 4 bands): 7 s (93 irreducible k-points) and 8 s (228 irreducible k-points) on 4 vCPUs (Intel Xeon).", "Together these used 3.8 vCPU-minutes."]}}